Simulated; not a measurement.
{"formula": "SnGeP2", "space_group": "Ima2", "property": "band gap", "method": {"name": "HSE06, without phonons or spin–orbit coupling, but for the values that name the coupling", "program": "dft", "known_error": "In our tests HSE06 closed several narrow gaps, of up to 0.3 eV, and an optical one of 0.75 eV. A zero can also be false where the real crystal has a lower symmetry."}, "structure": {"cell": {"a": 5.239, "b": 10.41, "c": 5.922}, "sites": [["Sn", "4b", 0.25, 0.1254, 0], ["Ge", "4b", 0.25, 0.6237, 0.0002], ["P", "4b", 0.25, 0.1182, 0.4361], ["P", "4b", 0.25, 0.6314, 0.4061]], "relaxed_in": "r²SCAN", "starting_structure": "a calculated one from the Alexandria database"}, "values": {"band_gap_eV": 0.0, "band_gap_with_spin_orbit_eV": 0.0}, "ground_state": {"method": "r²SCAN", "program": "dft", "energy_above_hull_meV_per_atom": 99, "band_gap_eV": 0.0, "band_gap_with_spin_orbit_eV": 0.0, "magnetic_order": "none"}, "notes_on_the_results": {"notes": ["When HSE06 is made self-consistent with spin–orbit coupling, there is still no gap.", "The remaining notes are on the crystal's structure and ground state.", "The crystal's relaxation began in space group Pna2_1 with 16 atoms in the primitive cell, and ended within 0.03 Å of the higher symmetry of space group Ima2."]}, "run_times": {"this_property": ["HSE06 single point with band energies (8 atoms, 5×5×5 k-mesh, bands at 7 k-points): 47 s on 16 vCPUs (Intel Xeon).", "r²SCAN+SOC single point with band energies (8 atoms, 200 k-points, with a search for the band edges over many further k-points): 61 s on 16 vCPUs (Intel Xeon).", "HSE06+SOC single point with band energies (8 atoms, 5×5×5 k-mesh, bands at 5 k-points): 6.8 min on 16 vCPUs (Intel Xeon).", "Together these used 2.3 vCPU-hours."]}}